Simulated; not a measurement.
{"formula": "Ca3Ni4Sn4", "space_group": "I-43m", "property": "magnetic ground state among collinear orders", "method": {"name": "r²SCAN", "program": "dft", "known_error": "On metals of V to Ni other than oxides and halides in our tests, it told rightly whether a magnet has a net moment or is an antiferromagnet in 82 of 96, made strong magnets' net moments 14% too large on average, and gave moments to 13 of 22 that have no magnetic order. Its competing phases and elements may have used any of our builds. Put on one zero, their energies agreed within 0.13 meV per atom in nine of ten, but about one magnetic run in fifty ended in another state."}, "notes": ["The moments are spins alone, and a site's is that within a sphere whose radius is about 0.4 of its atom's shortest bond.", "The values with spin–orbit coupling rest on a further run, with no atom moved and the spins started along c. All the others leave it out.", "Moments that are too large can reverse the polarisation's sign, as they do in iron.", "In our tests r²SCAN made most magnetic metals' net moments too large, a few by over half. A weak moment can be several times too large, and even a large one may not be real."], "caution": "Some of these results are doubtful; see the notes after them.", "structure": {"cell": {"a": 7.718}, "sites": [["Ca", "6b", 0, 0.5, 0.5], ["Ni", "8c", 0.1197, 0.1197, 0.1197], ["Sn", "8c", 0.3031, 0.3031, 0.3031]], "relaxed_in": "r²SCAN", "starting_structure": "a calculated one from the Alexandria database"}, "values": {"magnetic_order": "ferromagnetic", "kind_of_order_is_decided_in_this_method": true, "net_moment_μB_per_formula_unit": 1.46, "magnetisation_T": 0.074, "site_moments_μB": {"Ca": 0.03, "Ni": 0.29}, "spin_polarisation_at_fermi_level_percent": -22, "with_spin_orbit": {"sizes_of_spin_moments_μB": {"Ni": 0.24}, "net_spin_moment_μB_per_formula_unit": 1.2}, "without_it_on_the_same_k_points": {"sizes_of_spin_moments_μB": {"Ni": 0.27}, "net_spin_moment_μB_per_formula_unit": 1.35}, "list_of_orders": [{"order": "parallel spins", "energy_meV_per_magnetic_atom": 0}, {"order": "spins opposed in half of the Ni–Ni pairs at 4.79 Å (0.2 μB on only half of the Ni)", "energy_meV_per_magnetic_atom": 5.9}, {"order": "no moments", "energy_meV_per_magnetic_atom": 8.0}]}, "ground_state": {"method": "r²SCAN", "program": "dft", "energy_above_hull_meV_per_atom": 16}, "notes_on_the_results": {"notes": ["By their coarse meshes of k-points, the list's energies can be several meV off.", "The polarisation is averaged over about 0.1 eV, and is negative since it favours the minority spin.", "DFT often gives a metal weak moments that the real one lacks, so this one's may not be real.", "This is the lowest state found from seven collinear starts. The list's distances and energies, per Ni, are from rougher runs with fewer k-points, on the structure relaxed from parallel spins. With the two compared states relaxed and with the full k-points, the best other state lies 4.3 meV per Ni higher.", "The minority spin has a gap of 0.09 eV, with the Fermi level within 0.05 eV of its upper edge."]}}